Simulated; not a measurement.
{"formula": "Rb2PbSbH", "space_group": "P2_1/m", "property": "electric field gradients and quadrupole couplings", "method": {"name": "r²SCAN+rVV10", "program": "dft", "known_error": "In our tests on 74 crystals, 83 quadrupole couplings of various elements lay typically 10% from the measured ones, and within 25% four times in five, though small ones can be far off."}, "notes": ["The gradients are for atoms at rest. Vzz is the tensor's principal value of largest size. A coupling is the size of eQVzz/h, for the isotope's tabulated quadrupole moment Q (Stone, IAEA, INDC(NDS)-0833, 2021). A site's number counts its element's sites in the structure's order.", "Spin–orbit coupling is left out, which can move the gradients at and beside Pb and Sb. In our tests it moved some heavy elements' by next to nothing, and Bi's in Bi₂Se₃ by over half.", "We haven't compared a gradient at Pb with measurement, so the known error doesn't cover it.", "Our tests had no ²H.", "The remaining notes are on the crystal's structure and ground state.", "Without spin–orbit coupling, a narrow gap in r²SCAN+rVV10 of a compound of Sb, Te, Hg or Tl can be too wide as well as too narrow."], "caution": "Some of these results are doubtful; see the notes after them.", "structure": {"cell": {"a": 9.78, "b": 4.382, "c": 9.742, "beta": 112.01}, "sites": [["Rb", "2e", 0.1437, 0.25, 0.1894], ["Rb", "2e", 0.7311, 0.25, 0.1376], ["Pb", "2e", 0.6467, 0.25, 0.4768], ["Sb", "2e", 0.5188, 0.25, 0.7267], ["H", "2e", 0.0787, 0.25, 0.8756]], "relaxed_in": "r²SCAN+rVV10", "starting_structure": "a calculated one from the Alexandria database"}, "values": {"sites": {"Rb1": {"Vzz_1e21_V_per_m2": 1.38, "asymmetry": 0.25, "isotope": "87Rb", "quadrupole_coupling_size_MHz": 4.46, "highest_NQR_line_MHz": 2.25}, "Rb2": {"Vzz_1e21_V_per_m2": 3.78, "asymmetry": 0.36, "isotope": "87Rb", "quadrupole_coupling_size_MHz": 12.2, "highest_NQR_line_MHz": 6.23}, "Pb": {"Vzz_1e21_V_per_m2": 26.4, "asymmetry": 0.7}, "Sb": {"Vzz_1e21_V_per_m2": -19.7, "asymmetry": 0.32, "Vzz_axis": "at 65° to its shortest bond (to Pb)", "isotope": "121Sb", "quadrupole_coupling_size_MHz": 259, "highest_NQR_line_MHz": 76.1}, "H": {"Vzz_1e21_V_per_m2": -0.042, "asymmetry": 0.95, "isotope": "2H", "quadrupole_coupling_size_MHz": 0.0029, "highest_NQR_line_MHz": 0.0029}}}, "ground_state": {"method": "r²SCAN+rVV10", "program": "dft", "energy_above_hull_meV_per_atom": 68, "magnetic_order": "none"}, "notes_on_the_results": {"notes": ["By Löwdin's projections, Sb's p orbital along the axis of Vzz holds 1.45 electrons, and the two across it 1.20 each on average. These counts move charge from anions to cations, so they compare only between sites with like neighbours, and to about 0.03 electron. In our tests such counts followed large changes of a gradient, but not always those of about 10%.", "Where the asymmetry is near 1, Vzz's sign and axis say little."]}, "run_times": {"this_property": ["r²SCAN+rVV10 single point with electric field gradients (10 atoms, 120 k-points): 11 s on 16 vCPUs (Intel Xeon).", "r²SCAN+rVV10 single point (10 atoms, 120 k-points): 13 s on 16 vCPUs (Intel Xeon).", "Together these used 6.4 vCPU-minutes."]}}